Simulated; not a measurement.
{"material": "amorphous SiO₂/largely crystalline HfO₂ with an oxide layer of 50% B and 50% Ce", "family": "dipole layers between amorphous silica and largely crystalline hafnia", "design": {"dopant": "B", "codopant": "Ce", "share": 50}, "added_cations_1e14_per_cm2": {"B": 3.63, "Ce": 3.63}, "method": "Learned potentials made this structure. NEP89 quenched the two films, and PET-MAD relaxed them, and then, with every mass set to 25 u, melted the middle of the stack at 5000 K, held it at 3200 K for 4.5 ps, cooled it to 1400 K in 9 ps and then to 100 K, and relaxed it. r²SCAN at 500 eV (PAW, Γ point, dipole correction) then relaxed it for up to 12 steps, towards 0.12 eV/Å. Atoms tagged 0 stayed where the potentials put them, and those tagged 2 moved as one body. The undoped stacks' and crystalline oxides' values were calculated beforehand in the DFT code, with the same PAW files. A threshold shift is the vacuum step of a blank, which is the same stack with a layer of HfO₂, less this stack's.", "check_against_measurements": "This method missed its check: for six elements, differences between mean shifts were 0.32 V off, where 0.25 was allowed and predicting no change gives 0.44. That supports a large change's direction, and not its size. The other quantities are unchecked. No measured shift was compared for B. No measured shift was compared for Ce.", "limits": "There is no silicon channel, gate metal or fixed charge, and the layer was put at the interface by hand. The potentials have no explicit long-range electrostatics. PET-MAD's energies favour large dipoles more than r²SCAN's do, so it probably exaggerates differences between layers. The slab's free faces can set its gap. The melt's height is fixed by an assumed volume for each oxide, which the added thickness mostly repeats.", "note": "This is one small glass. Its step scatters from glass to glass by 0.6 to 1.2 V, depending on the layer, so only the mean of many is a prediction. A state's shares are as the DFT code divides it among the atoms, and another division would give other shares.", "zero_of_the_shifts": "The blank only adds HfO₂ to HfO₂, which should shift nothing, yet its vacuum step lies 0.26 ± 0.05 V from that of the stack with no layer, for an unknown cause. So the zero of these shifts is unsure by about that much, and those from the blank were mostly more negative than the measured ones.", "threshold_shift_of_all_cells_V": {"mean": -0.518, "standard_error": 0.064, "cells": 124, "mean_from_the_stack_with_no_layer": -0.257}, "r2SCAN": {"vacuum_step_hafnia_less_silica_eV": -0.459, "slab_gap_eV": 1.434, "highest_filled_state_shares": {"Si": 0.01, "O": 0.93, "Hf": 0.01, "Ce": 0.03, "B": 0.02}, "lowest_empty_state_shares": {"Si": 0.0, "O": 0.03, "Hf": 0.0, "Ce": 0.97, "B": 0.0}, "threshold_shift_V": -1.374, "largest_force_left_eV_per_angstrom": 0.35, "dopants": {"B": {"effective_coordination_number": 2.96, "oxygen_bond_angstrom": 1.37, "share_of_its_oxygens_on_Si": 0.36, "share_of_its_oxygens_on_Hf": 0.36}, "Ce": {"effective_coordination_number": 4.76, "oxygen_bond_angstrom": 2.214, "share_of_its_oxygens_on_Si": 0.65, "share_of_its_oxygens_on_Hf": 0.12}}, "Si_O_Si_bridges": 39, "oxygens_on_one_Si": 18, "O_O_bonds": 0}, "structure_from_the_learned_potentials": {"cell_angstrom": [10.5, 10.5, 29.0], "elements": "Si O O O O Si O Si O O O O O O O O Si O O O O Si Si O Si Si Si Si O O O O O O O O O Si O O O Si Si O O O Si O Si Si Si Si O O Si O O O O O O O Si Si O O Si Si O Si O O Hf O O O Hf O O Hf O Hf Hf Hf O O O Hf Hf Hf O O O O O O O O O O O Hf O Hf Hf O O O Hf Hf O Hf O Hf O O O O O Hf Hf O O O O O Hf O O O O Hf Hf O Hf O O O O O O O Hf Hf O O O O Ce O O Ce Ce O O O Ce O B O O B O B B O", "tags": "1111100110011010000000000111011101111111110010011001101101101011000000012121111111212112121212121221222211211111112122222122211122122111222212221111111111111111111111", "positions_angstrom": [[1.538, 9.416, 11.164], [8.697, 5.875, 11.09], [6.014, 7.96, 18.057], [5.65, 6.712, 13.257], [4.216, 0.163, 10.298], [8.188, 0.898, 6.707], [1.486, 5.811, 5.058], [4.11, 0.089, 11.942], [1.031, 5.545, 12.037], [5.612, 6.841, 7.054], [10.018, 4.666, 8.317], [0.162, 9.79, 11.92], [8.87, 4.387, 18.264], [2.063, 1.444, 7.678], [8.939, 9.182, 10.066], [3.98, 1.221, 5.729], [5.26, 0.381, 6.3], [0.76, 6.857, 7.373], [5.217, 0.581, 7.9], [10.128, 4.132, 5.811], [8.543, 2.496, 7.033], [6.962, 6.324, 7.853], [1.515, 7.2, 5.967], [6.756, 0.891, 5.895], [4.861, 9.972, 9.008], [2.029, 6.298, 11.002], [9.547, 2.276, 10.574], [8.029, 1.912, 14.833], [9.312, 0.175, 5.732], [4.496, 4.454, 13.283], [8.332, 3.312, 10.043], [3.58, 6.163, 11.407], [3.102, 7.544, 6.181], [1.488, 7.82, 10.886], [5.313, 9.732, 12.588], [2.734, 9.735, 12.168], [6.275, 9.368, 9.588], [0.468, 4.149, 12.774], [1.604, 10.295, 9.805], [10.383, 1.692, 9.279], [6.815, 5.402, 9.229], [4.228, 6.02, 12.932], [1.259, 4.335, 5.771], [4.125, 8.691, 8.315], [1.714, 5.623, 9.569], [7.865, 5.227, 6.987], [2.407, 1.551, 6.047], [8.301, 9.03, 12.51], [2.894, 7.336, 15.295], [0.943, 5.465, 8.194], [9.067, 4.085, 7.066], [7.748, 9.163, 8.992], [7.588, 2.465, 16.318], [0.387, 9.993, 7.597], [9.116, 9.951, 11.486], [1.685, 3.466, 13.54], [1.448, 0.438, 5.352], [9.674, 1.85, 14.87], [3.23, 3.14, 16.746], [7.754, 7.709, 8.286], [10.454, 3.139, 11.57], [8.077, 10.421, 8.052], [8.047, 4.877, 10.125], [4.816, 8.506, 17.059], [0.643, 8.482, 5.414], [5.111, 9.277, 5.975], [0.287, 9.986, 5.974], [4.492, 8.036, 6.859], [2.027, 2.975, 5.314], [0.948, 0.635, 8.598], [1.867, 4.512, 7.274], [4.478, 7.697, 15.702], [8.467, 9.642, 22.404], [8.532, 7.881, 18.387], [4.586, 9.636, 23.89], [7.485, 0.437, 14.405], [10.024, 0.786, 19.752], [2.978, 1.092, 18.66], [9.774, 4.845, 13.617], [2.124, 6.151, 18.319], [6.136, 1.198, 18.624], [4.817, 7.854, 19.874], [0.632, 0.881, 23.501], [2.064, 9.638, 18.574], [7.352, 0.894, 22.121], [8.748, 6.093, 20.263], [7.467, 3.138, 13.901], [5.883, 0.888, 23.514], [7.514, 5.98, 18.518], [3.224, 6.126, 22.41], [3.406, 9.568, 20.233], [1.777, 9.628, 23.928], [6.03, 6.248, 19.975], [4.586, 6.13, 23.892], [3.423, 6.169, 20.214], [1.778, 6.126, 23.928], [1.198, 4.336, 18.168], [7.031, 6.142, 23.942], [1.781, 2.627, 23.928], [0.721, 6.1, 19.909], [4.636, 4.386, 21.926], [0.634, 7.879, 23.505], [4.632, 0.884, 21.929], [0.633, 4.379, 23.504], [1.66, 2.311, 17.745], [8.624, 0.704, 18.25], [4.589, 2.638, 23.883], [0.321, 7.995, 14.297], [7.65, 2.574, 18.269], [10.072, 7.815, 19.773], [7.171, 5.746, 16.563], [4.592, 0.845, 19.804], [1.352, 1.731, 15.782], [10.208, 4.314, 19.744], [9.879, 0.893, 21.917], [3.975, 2.738, 20.295], [9.883, 7.887, 21.921], [4.636, 7.878, 21.932], [9.836, 9.642, 23.875], [5.883, 4.388, 23.516], [8.469, 6.142, 22.41], [2.252, 6.293, 16.314], [7.354, 7.89, 22.124], [7.032, 2.64, 23.936], [7.029, 9.64, 23.933], [8.639, 9.619, 20.272], [4.78, 4.552, 19.841], [6.028, 9.697, 16.327], [2.105, 0.879, 22.113], [9.838, 6.137, 23.883], [8.675, 2.561, 20.209], [8.467, 2.643, 22.405], [3.222, 9.63, 22.411], [0.673, 2.468, 19.667], [7.388, 9.641, 18.644], [4.746, 1.133, 15.437], [9.881, 4.39, 21.92], [2.11, 7.877, 22.12], [7.354, 4.395, 22.126], [2.106, 4.378, 22.115], [6.386, 4.046, 18.827], [9.84, 2.638, 23.877], [5.885, 7.886, 23.519], [3.222, 2.63, 22.406], [8.794, 1.035, 11.298], [0.664, 0.472, 17.997], [3.586, 7.903, 18.183], [3.93, 1.525, 12.631], [3.529, 2.728, 14.345], [0.238, 10.243, 14.978], [4.017, 9.997, 17.143], [6.767, 5.011, 14.719], [6.652, 9.001, 13.996], [7.977, 7.11, 14.306], [0.984, 7.916, 18.224], [0.709, 9.594, 20.114], [9.565, 6.956, 13.015], [3.971, 4.99, 17.999], [0.266, 1.101, 15.228], [3.033, 6.723, 13.815], [4.932, 4.335, 15.835], [0.909, 9.065, 14.904], [5.922, 9.581, 20.018], [4.935, 0.146, 16.26], [4.085, 4.187, 16.862], [2.17, 8.824, 15.416]]}, "structure_after_r2SCAN": {"cell_angstrom": [10.5, 10.5, 29.0], "elements": "Si O O O O Si O Si O O O O O O O O Si O O O O Si Si O Si Si Si Si O O O O O O O O O Si O O O Si Si O O O Si O Si Si Si Si O O Si O O O O O O O Si Si O O Si Si O Si O O Hf O O O Hf O O Hf O Hf Hf Hf O O O Hf Hf Hf O O O O O O O O O O O Hf O Hf Hf O O O Hf Hf O Hf O Hf O O O O O Hf Hf O O O O O Hf O O O O Hf Hf O Hf O O O O O O O Hf Hf O O O O Ce O O Ce Ce O O O Ce O B O O B O B B O", "tags": "1111100110011010000000000111011101111111110010011001101101101011000000012121111111212112121212121221222211211111112122222122211122122111222212221111111111111111111111", "positions_angstrom": [[1.436, 9.44, 11.182], [8.335, 5.719, 11.255], [5.686, 8.091, 18.226], [5.205, 6.936, 13.486], [4.164, 0.217, 10.238], [8.188, 0.898, 6.707], [1.486, 5.811, 5.058], [4.016, 0.168, 11.879], [0.8, 5.465, 11.981], [5.612, 6.841, 7.054], [10.018, 4.666, 8.317], [0.105, 9.974, 11.903], [8.715, 4.003, 18.538], [2.063, 1.444, 7.678], [8.907, 9.134, 10.107], [3.98, 1.221, 5.729], [5.26, 0.381, 6.3], [0.76, 6.857, 7.373], [5.217, 0.581, 7.9], [10.128, 4.132, 5.811], [8.543, 2.496, 7.033], [6.962, 6.324, 7.853], [1.515, 7.2, 5.967], [6.756, 0.891, 5.895], [4.861, 9.972, 9.008], [1.829, 6.312, 11.06], [9.444, 2.212, 10.544], [7.76, 1.829, 15.088], [9.312, 0.175, 5.732], [4.4, 4.511, 13.43], [8.246, 3.258, 9.968], [3.341, 6.214, 11.594], [3.102, 7.544, 6.181], [1.269, 7.832, 10.98], [5.27, 9.864, 12.469], [2.69, 9.732, 12.124], [6.267, 9.372, 9.592], [0.336, 4.062, 12.783], [1.586, 10.252, 9.783], [10.354, 1.662, 9.282], [6.708, 5.376, 9.187], [3.915, 6.039, 13.132], [1.259, 4.335, 5.771], [4.125, 8.691, 8.315], [1.688, 5.682, 9.577], [7.865, 5.227, 6.987], [2.407, 1.551, 6.047], [8.256, 9.038, 12.578], [2.468, 6.921, 15.59], [0.943, 5.465, 8.194], [9.067, 4.085, 7.066], [7.744, 9.164, 9.003], [7.415, 2.101, 16.654], [0.387, 9.993, 7.597], [9.039, 9.944, 11.522], [1.555, 3.381, 13.553], [1.448, 0.438, 5.352], [9.384, 1.674, 14.933], [3.139, 2.736, 17.024], [7.754, 7.709, 8.286], [10.31, 3.053, 11.589], [8.077, 10.421, 8.052], [7.824, 4.776, 10.169], [4.436, 8.229, 17.178], [0.643, 8.482, 5.414], [5.111, 9.277, 5.975], [0.287, 9.986, 5.974], [4.492, 8.036, 6.859], [2.027, 2.975, 5.314], [0.948, 0.635, 8.598], [1.867, 4.512, 7.274], [4.035, 7.115, 16.073], [8.318, 9.312, 22.7], [8.255, 7.536, 18.742], [4.437, 9.305, 24.186], [7.118, 0.427, 14.561], [9.889, 0.466, 20.058], [2.84, 0.718, 18.947], [9.667, 4.723, 13.673], [1.895, 5.841, 18.613], [5.979, 0.777, 18.926], [4.614, 7.599, 20.123], [0.483, 0.55, 23.796], [1.855, 9.314, 18.858], [7.203, 0.563, 22.416], [8.582, 5.723, 20.555], [7.15, 3.151, 14.335], [5.735, 0.558, 23.81], [7.388, 5.575, 18.79], [3.075, 5.796, 22.705], [3.242, 9.246, 20.513], [1.628, 9.298, 24.224], [5.834, 5.998, 20.064], [4.437, 5.799, 24.187], [3.265, 5.864, 20.498], [1.63, 5.795, 24.224], [1.044, 3.995, 18.507], [6.882, 5.811, 24.238], [1.632, 2.296, 24.223], [0.544, 5.775, 20.208], [4.487, 4.055, 22.222], [0.485, 7.548, 23.801], [4.483, 0.553, 22.224], [0.484, 4.048, 23.8], [1.521, 2.012, 18.044], [8.463, 0.359, 18.589], [4.44, 2.307, 24.179], [0.116, 8.053, 14.128], [7.477, 2.206, 18.585], [9.862, 7.489, 20.073], [6.898, 5.608, 16.858], [4.42, 0.523, 20.12], [0.923, 1.727, 16.131], [10.05, 3.969, 20.054], [9.73, 0.562, 22.213], [3.816, 2.426, 20.56], [9.735, 7.556, 22.217], [4.488, 7.547, 22.228], [9.688, 9.311, 24.171], [5.734, 4.058, 23.812], [8.32, 5.811, 22.705], [1.773, 5.894, 16.586], [7.205, 7.559, 22.42], [6.883, 2.309, 24.232], [6.88, 9.309, 24.229], [8.517, 9.281, 20.603], [4.585, 4.257, 20.104], [5.338, 9.28, 15.998], [1.956, 0.548, 22.408], [9.689, 5.806, 24.178], [8.52, 2.237, 20.508], [8.318, 2.312, 22.701], [3.073, 9.299, 22.707], [0.538, 2.134, 19.993], [7.191, 9.354, 19.072], [4.031, 0.723, 15.292], [9.732, 4.06, 22.216], [1.961, 7.546, 22.415], [7.205, 4.064, 22.421], [1.957, 4.047, 22.41], [6.2, 3.687, 19.12], [9.691, 2.308, 24.173], [5.736, 7.555, 23.814], [3.073, 2.299, 22.702], [8.618, 1.0, 11.233], [0.507, 0.178, 18.274], [3.328, 7.611, 18.456], [3.787, 1.609, 12.554], [3.391, 2.653, 14.416], [0.168, 10.177, 15.135], [3.526, 9.662, 17.157], [6.376, 5.09, 14.941], [6.451, 8.989, 13.938], [7.692, 6.963, 14.33], [0.731, 7.597, 18.526], [0.546, 9.274, 20.412], [9.339, 6.799, 13.101], [3.754, 4.671, 18.248], [-0.006, 1.023, 15.428], [2.608, 6.412, 14.059], [4.596, 4.152, 16.0], [0.689, 8.932, 15.002], [5.785, 9.248, 20.49], [4.284, -0.285, 16.093], [3.86, 3.874, 17.105], [1.777, 8.424, 15.703]]}, "run_times": ["melt and quench of 2 cells with the learned potential PET-MAD, 64 runs (166 atoms): 3,548 to 6,232 s each on 4 vCPUs (AMD EPYC, Intel Xeon).", "r²SCAN relaxation, 127 runs (166 atoms): 503 to 9,206 s each on 16 vCPUs (AMD EPYC, Intel Xeon).", "HSE06 single point, 4 runs (166 atoms): 653 to 1,732 s each on 16 vCPUs (AMD EPYC, Intel Xeon)."]}